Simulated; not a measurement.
{"formula": "Fe2Co5Ir", "space_group": "I4/mmm", "property": "Mössbauer parameters", "of": {"nucleus": "193Ir"}, "method": {"name": "r²SCAN", "program": "dft", "known_error": "These runs use the DFT code's usual PAW data, as the ground state did."}, "notes": ["The hyperfine field rests on the calculated magnetic order, leaves out its orbital and dipolar parts, which can be as large, and isn't given as a value. It has hardly been tested at this nucleus, and may be several times off.", "Spin–orbit coupling is left out, which can move the gradients at and beside Ir. In our tests it moved some heavy elements' by next to nothing, and Bi's in Bi₂Se₃ by over half.", "The gradients are those of the magnetic state, whose order, uneven filling of the orbitals or slight distortion can give a site a gradient or an asymmetry that the structure's symmetry forbids.", "The remaining notes are on the crystal's structure and ground state.", "r²SCAN puts the magnetic metals Cr, Fe and Co too low in energy beside many of their compounds, so one that has been made can seem unstable, most of all where that element is among its competing phases.", "The magnetic orders were compared without spin–orbit coupling, which is strong on Ir, and can change which is lowest.", "r²SCAN can give a metal moments that are too large, or that the real one lacks, and can choose the wrong order."], "structure": {"cell": {"a": 3.978, "c": 11.817}, "sites": [["Fe", "4e", 0, 0, 0.2492], ["Co", "2a", 0, 0, 0], ["Co", "8g", 0, 0.5, 0.1309], ["Ir", "2b", 0, 0, 0.5]], "relaxed_in": "r²SCAN", "starting_structure": "a calculated one from the Alexandria database"}, "values": {"sites": {"Ir": {"isomer_shift_mm_per_s": 0.67, "quadrupole_splitting_mm_per_s": 0.0, "Vzz_1e21_V_per_m2": -0.025, "asymmetry": 0, "Vzz_axis": "along c", "contact_hyperfine_field_T": null}}}, "ground_state": {"method": "r²SCAN", "program": "dft", "energy_above_hull_meV_per_atom": 22, "magnetic_order": "ferromagnetic"}, "notes_on_the_results": {"notes": ["The parameters are for atoms at rest. Velocities are for the γ ray of 73 keV. The splitting has the sign of eQVzz, for the ground level's tabulated quadrupole moment Q of +751 mb (Stone, IAEA, INDC(NDS)-0833, 2021).", "At Ir the calculation gives a contact hyperfine field of −93.2 T, counted as positive along the crystal's net spin moment.", "By Löwdin's projections in the DFT code, Ir's d orbitals hold 8.14 electrons, and dxy + dx²−y² − (dxz + dyz)/2 − dz² is 0.00, with z along the axis of Vzz. These counts move charge from anions to cations, so they compare only between sites with like neighbours, and to about 0.03 electron. A positive imbalance makes Vzz more positive, but uneven p orbitals, which aren't counted, often outweigh it.", "The isomer shift is against Ir metal, from the density at the nucleus by a straight line that is fitted to the measured shifts of 7 sites. So few sites make the known error itself unsure, and five of them are complex ions, which we calculated in salts of our own choice."]}, "run_times": {"this_property": ["r²SCAN single point with electric field gradients (8 atoms, 4,608 k-points, spin-polarised): 1.7 min on 16 vCPUs (Intel Xeon).", "r²SCAN single point with electric field gradients on a coarser k-mesh as a check (8 atoms, 2,048 k-points, spin-polarised): 1.7 min on 4 vCPUs (Intel Xeon).", "r²SCAN single point (8 atoms, 972 k-points, spin-polarised): 2.1 min on 4 vCPUs (Intel Xeon).", "Together these used 42 vCPU-minutes."]}}